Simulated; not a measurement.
{"series": "Ions by the loss of F from MoHₙF, in the gas", "what_changes": "the number of H ligands, n", "about": "These values are gathered from the members' own records, and the series may have further members that aren't given here. A pair of members is compared in the methods that have both. The methods disagree on it if two put it in opposite orders, each by more than any stated margin, and it's otherwise too close to tell if one is within that margin. Signs are counted likewise. A percentage is null where the mean size is within the margin. Agreement between methods doesn't show that they're right.", "quantities": [{"quantity": "the threshold at 0 K of dissociative attachment, with the electron on what is lost, in eV", "methods_and_checks": ["A threshold is the least energy that an electron has to bring for the parts at rest, with no barrier or resonance calculated, and a negative one means that the step gives out energy. Single points in PySCF, in a triple-zeta basis with diffuse functions (quadruple zeta for CCSD(T)), on ωB97X-D3(BJ) structures, with a shared spin–orbit shift and, unless the value is vertical, zero-point energy. A member may never have been made. Each ion has the lowest form that any start reached. Other isomers weren't searched for, and may lie lower. Thresholds of attachment aren't checked against measurements."], "members": [{"member": "e⁻ + MoF → Mo + F⁻", "ωB97M-V": 1.52, "PBE0-D3(BJ)": 1.45, "r²SCAN-D4": 1.54, "B2GP-PLYP-D3(BJ)": 1.48, "CCSD(T)": 1.42}, {"member": "e⁻ + MoHF → MoH + F⁻", "ωB97M-V": 1.76, "PBE0-D3(BJ)": 1.67, "r²SCAN-D4": 1.77, "B2GP-PLYP-D3(BJ)": 1.69, "CCSD(T)": 1.67}, {"member": "e⁻ + MoH2F → MoH2 + F⁻", "ωB97M-V": 1.9, "PBE0-D3(BJ)": 1.84, "r²SCAN-D4": 1.96, "B2GP-PLYP-D3(BJ)": 1.85, "CCSD(T)": 1.84}], "agreement": {"margin": 0.05, "all methods": {"on_each_member's_sign": {"agree": 3, "disagree": 0}, "on_each_pair's_order": {"agree": 3, "disagree": 0}}, "PBE0-D3(BJ) against ωB97M-V": {"on_each_member's_sign": {"agree": 3, "disagree": 0}, "on_each_pair's_order": {"agree": 3, "disagree": 0}, "mean_difference": -0.0733, "mean_absolute_difference_as_percent_of_the_mean_size": 4.2, "mean_absolute_difference_in_changes_between_members_as_percent_of_their_mean_size": 7.9}, "r²SCAN-D4 against ωB97M-V": {"on_each_member's_sign": {"agree": 3, "disagree": 0}, "on_each_pair's_order": {"agree": 3, "disagree": 0}, "mean_difference": 0.03, "mean_absolute_difference_as_percent_of_the_mean_size": 1.7, "mean_absolute_difference_in_changes_between_members_as_percent_of_their_mean_size": 13.2}, "B2GP-PLYP-D3(BJ) against ωB97M-V": {"on_each_member's_sign": {"agree": 3, "disagree": 0}, "on_each_pair's_order": {"agree": 3, "disagree": 0}, "mean_difference": -0.0533, "mean_absolute_difference_as_percent_of_the_mean_size": 3.1, "mean_absolute_difference_in_changes_between_members_as_percent_of_their_mean_size": 7.9}, "CCSD(T) against ωB97M-V": {"on_each_member's_sign": {"agree": 3, "disagree": 0}, "on_each_pair's_order": {"agree": 3, "disagree": 0}, "mean_difference": -0.0833, "mean_absolute_difference_as_percent_of_the_mean_size": 4.8, "mean_absolute_difference_in_changes_between_members_as_percent_of_their_mean_size": 10.5}}}, {"quantity": "the threshold at 0 K of dissociative ionisation, in eV", "methods_and_checks": ["A threshold is the least energy that an electron has to bring for the parts at rest, with no barrier or resonance calculated, and a negative one means that the step gives out energy. Single points in PySCF, in a triple-zeta basis with diffuse functions (quadruple zeta for CCSD(T)), on ωB97X-D3(BJ) structures, with a shared spin–orbit shift and, unless the value is vertical, zero-point energy. A member may never have been made. Each ion has the lowest form that any start reached. Other isomers weren't searched for, and may lie lower. The check that follows covers only the members that are marked as within it. On 16 measured thresholds of dissociative ionisation (of halomethanes, three hydrides and three carbonyls), ωB97M-V is off by a mean of 0.25 eV (2.1%), which passes the limit of 3% that was set beforehand, as do its trends."], "members": [{"member": "e⁻ + MoF → Mo⁺ + F + 2 e⁻", "ωB97M-V": 11.77, "PBE0-D3(BJ)": 11.86, "r²SCAN-D4": 12.3, "B2GP-PLYP-D3(BJ)": 11.81, "CCSD(T)": 11.85}, {"member": "e⁻ + MoHF → MoH⁺ + F + 2 e⁻", "ωB97M-V": 12.57, "PBE0-D3(BJ)": 12.6, "r²SCAN-D4": 12.97, "B2GP-PLYP-D3(BJ)": 12.6, "CCSD(T)": 12.66}, {"member": "e⁻ + MoH2F → MoH2⁺ (rearranged) + F + 2 e⁻", "note": "MoH2⁺ has 1 new H–H contact at a bonding distance (0.77 Å). So this value isn't comparable with an intact ion's.", "ωB97M-V": 12.23, "PBE0-D3(BJ)": 12.17, "r²SCAN-D4": 12.57, "B2GP-PLYP-D3(BJ)": 12.16, "CCSD(T)": 12.2}], "agreement": {"margin": 0.05, "all methods": {"on_each_member's_sign": {"agree": 3, "disagree": 0}, "on_each_pair's_order": {"agree": 3, "disagree": 0}}, "PBE0-D3(BJ) against ωB97M-V": {"on_each_member's_sign": {"agree": 3, "disagree": 0}, "on_each_pair's_order": {"agree": 3, "disagree": 0}, "mean_difference": 0.02, "mean_absolute_difference_as_percent_of_the_mean_size": 0.5, "mean_absolute_difference_in_changes_between_members_as_percent_of_their_mean_size": 18.8}, "r²SCAN-D4 against ωB97M-V": {"on_each_member's_sign": {"agree": 3, "disagree": 0}, "on_each_pair's_order": {"agree": 3, "disagree": 0}, "mean_difference": 0.423, "mean_absolute_difference_as_percent_of_the_mean_size": 3.5, "mean_absolute_difference_in_changes_between_members_as_percent_of_their_mean_size": 23.8}, "B2GP-PLYP-D3(BJ) against ωB97M-V": {"on_each_member's_sign": {"agree": 3, "disagree": 0}, "on_each_pair's_order": {"agree": 3, "disagree": 0}, "mean_difference": 0.0, "mean_absolute_difference_as_percent_of_the_mean_size": 0.4, "mean_absolute_difference_in_changes_between_members_as_percent_of_their_mean_size": 13.8}, "CCSD(T) against ωB97M-V": {"on_each_member's_sign": {"agree": 3, "disagree": 0}, "on_each_pair's_order": {"agree": 3, "disagree": 0}, "mean_difference": 0.0467, "mean_absolute_difference_as_percent_of_the_mean_size": 0.5, "mean_absolute_difference_in_changes_between_members_as_percent_of_their_mean_size": 15.0}}}, {"quantity": "the threshold at 0 K of dissociative attachment, with the electron on what remains, in eV", "methods_and_checks": ["A threshold is the least energy that an electron has to bring for the parts at rest, with no barrier or resonance calculated, and a negative one means that the step gives out energy. Single points in PySCF, in a triple-zeta basis with diffuse functions (quadruple zeta for CCSD(T)), on ωB97X-D3(BJ) structures, with a shared spin–orbit shift and, unless the value is vertical, zero-point energy. A member may never have been made. Each ion has the lowest form that any start reached. Other isomers weren't searched for, and may lie lower. Thresholds of attachment aren't checked against measurements."], "members": [{"member": "e⁻ + MoF → Mo⁻ + F", "ωB97M-V": 4.24, "PBE0-D3(BJ)": 4.32, "r²SCAN-D4": 4.5, "B2GP-PLYP-D3(BJ)": 4.27, "CCSD(T)": 4.07}, {"member": "e⁻ + MoHF → MoH⁻ + F", "note": "The methods disagree on the spin of MoH⁻: the septet is lower in PBE0-D3(BJ) and r²SCAN-D4, by up to 0.05 eV. The relaxed MoH⁻ is taken as the quintet in every method. In the reference determinant of CCSD(T), MoH⁻ is a mixture of spins (⟨S²⟩ is 6.57, against 6.00 for a pure quintet), which makes CCSD(T) and B2GP-PLYP-D3(BJ) less sure.", "ωB97M-V": 4.56, "PBE0-D3(BJ)": 4.53, "r²SCAN-D4": 4.69, "B2GP-PLYP-D3(BJ)": 4.63, "CCSD(T)": 4.44}, {"member": "e⁻ + MoH2F → MoH2⁻ + F", "ωB97M-V": 4.22, "PBE0-D3(BJ)": 4.07, "r²SCAN-D4": 4.28, "B2GP-PLYP-D3(BJ)": 4.27, "CCSD(T)": 4.11}], "agreement": {"margin": 0.05, "all methods": {"on_each_member's_sign": {"agree": 3, "disagree": 0}, "on_each_pair's_order": {"agree": 2, "disagree": 0, "too_close_to_tell": 1}}, "PBE0-D3(BJ) against ωB97M-V": {"on_each_member's_sign": {"agree": 3, "disagree": 0}, "on_each_pair's_order": {"agree": 2, "disagree": 0, "too_close_to_tell": 1}, "mean_difference": -0.0333, "mean_absolute_difference_as_percent_of_the_mean_size": 2.0, "mean_absolute_difference_in_changes_between_members_as_percent_of_their_mean_size": 67.6}, "r²SCAN-D4 against ωB97M-V": {"on_each_member's_sign": {"agree": 3, "disagree": 0}, "on_each_pair's_order": {"agree": 2, "disagree": 0, "too_close_to_tell": 1}, "mean_difference": 0.15, "mean_absolute_difference_as_percent_of_the_mean_size": 3.5, "mean_absolute_difference_in_changes_between_members_as_percent_of_their_mean_size": 58.8}, "B2GP-PLYP-D3(BJ) against ωB97M-V": {"on_each_member's_sign": {"agree": 3, "disagree": 0}, "on_each_pair's_order": {"agree": 2, "disagree": 0, "too_close_to_tell": 1}, "mean_difference": 0.05, "mean_absolute_difference_as_percent_of_the_mean_size": 1.2, "mean_absolute_difference_in_changes_between_members_as_percent_of_their_mean_size": 11.8}, "CCSD(T) against ωB97M-V": {"on_each_member's_sign": {"agree": 3, "disagree": 0}, "on_each_pair's_order": {"agree": 2, "disagree": 0, "too_close_to_tell": 1}, "mean_difference": -0.133, "mean_absolute_difference_as_percent_of_the_mean_size": 3.1, "mean_absolute_difference_in_changes_between_members_as_percent_of_their_mean_size": 17.6}}}]}